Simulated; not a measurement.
{"formula": "HfO2", "space_group": "Pca2_1", "property": "a dopant's or impurity's charge states, levels and formation energy", "of": {"defect": "interstitial Mg"}, "series": ["Guests between the atoms in HfO2 (Pca2_1)", "Mg between the atoms in different crystals"], "results": {"r²SCAN": {"method": {"name": "r²SCAN supercell at one k-point, searched from several starting structures in PBEsol, corrected for its size, and set against HSE06's band edges, with the energies of the states that are stable or nearly so from a larger supercell of 192 atoms", "program": "VASP 6.6.1 for the supercells and the alignment of the band edges, and our DFT code for the host's permittivities, gap in HSE06 and competing phases, with our own scripts for the search, the relaxations and the size correction", "known_error": "As it's run here, against 10 measured levels of interstitials (all in Si or Ge), this method was 0.08 eV off on average, or 7% of the gap (18% at worst), where guessing mid-gap is 27% off. Any that it didn't find in the gap (2) count as at its edge. That passed our mark. The tests of the method as it's run here weren't blind: the calculation, and our rules for which values count, were refined after results on those cases had been seen, though nothing was fitted to them. Formation energies were checked only for 8 interstitial 3d metals in Si, and were 0.43 eV (16%) from measured ones on average, and mostly too low.", "formation_energies": "They are VASP's, all raised by 0.22 eV, which is our DFT code's difference from it on single points at a charge of +2, each with its own elements. That is because VASP's PAW files here are lighter."}, "values": {"host_band_gap_in_HSE06_eV": 6.08, "stable_charges": [2, 1, 0], "further_charges_may_be_stable": true, "transition_levels": [{"charges": "+2/+1", "rests_on": "the carrier's orbital in the distorted cell without it, which avoids self-interaction", "above_valence_band_eV": 4.86, "below_conduction_band_eV": 1.22, "kind": "electron localised at the defect"}, {"charges": "+1/0", "rests_on": "the carrier's orbital in the distorted cell without it, which avoids self-interaction", "above_valence_band_eV": 4.96, "below_conduction_band_eV": 1.13}], "formation_energy_with_fermi_level_at_valence_band_top_eV": {"+2": -4.73, "+1": 0.14, "0": 5.09}, "formation_energy_with_fermi_level_in_mid_gap_eV": 1.36, "growth_for_these_energies": {"favours_the_defect": "most", "chemical_potentials_from_elements_at_0_K_eV": {"Mg": -0.31}, "in_equilibrium_with": ["solid Hf₆O (structure by analogy)", "solid MgO from the Materials Project"]}, "unpaired_electrons": {"+2": 0, "+1": 1, "0": 0}, "capture_of_a_carrier": {"charge_before": 1, "captures": "hole", "zero_phonon_line_eV": 4.86, "relaxation_energy_eV": 1.29, "mean_phonon_energy_meV": 56, "huang_rhys_factor": 23.2, "classical_barrier_to_nonradiative_capture_eV": 2.46, "emission_peak_if_radiative_eV": 3.57, "emission_width_at_300_K_eV": 0.71}}, "bader_charges": {"method": "Bader's partition of r²SCAN's density in our DFT code, on VASP's structures and spins, in units of e. They are usually much smaller than formal charges.", "by_the_cell's_charge": {"+2": {"guest": 1.72, "nearest_neighbours": [{"element": "O", "count": 6, "mean_charge": -1.43, "in_the_perfect_crystal": -1.37}]}, "0": {"guest": 1.72, "nearest_neighbours": [{"element": "O", "count": 6, "mean_charge": -1.43, "in_the_perfect_crystal": -1.37}]}, "−2": {"guest": 1.67, "nearest_neighbours": [{"element": "O", "count": 5, "mean_charge": -1.45, "in_the_perfect_crystal": -1.37}]}}}, "second_code": {"method": "Our DFT code repeated the stable states in r²SCAN as single points on VASP's structures and spins, with its own PAW files and its own energies of the elements. It then searched each for a lower electronic state, with the spin free and the atoms held. The structures, the band edges, any change in a larger supercell and any hydrogen-like estimate are taken from the first calculation, so those aren't checked. For a localised carrier only the closed shell at its structure was repeated, since its energy is taken from that.", "levels_above_valence_band": {"(+2/+1)": {"VASP_eV": 4.86, "dft_eV": 4.86, "difference_as_percent_of_the_gap": 0.0}, "(+1/0)": {"VASP_eV": 4.96, "dft_eV": 4.95, "difference_as_percent_of_the_gap": 0.0}}, "formation_energy_from_the_elements_in_mid_gap": {"dft_eV": 1.05, "difference_as_percent": 26.8}, "search_by_charge": {"+2": "It found no state more than 0.05 eV lower.", "0": "It found no state more than 0.05 eV lower.", "−2": "It found no state more than 0.05 eV lower."}}}, "HSE06": {"method": {"name": "HSE06 supercell at one k-point, with the atoms relaxed from where r²SCAN left them after a search in PBEsol, and corrected for its size, with r²SCAN's changes of energy in a larger supercell of 192 atoms", "program": "Our DFT code, after the semilocal runs in VASP 6.6.1, with our own scripts for the search, the relaxations and the size correction", "known_error": "As it's run here, against 9 measured levels of interstitials (all in Si or Ge), this method was 0.13 eV off on average, or 12% of the gap (28% at worst), where guessing mid-gap is 26% off. Any that it didn't find in the gap (2) count as at its edge. That missed our pass mark, since it lacked over a fifth of the levels. It gave no value for 1 more. The tests of the method as it's run here weren't blind: the calculation, and our rules for which values count, were refined after results on those cases had been seen, though nothing was fitted to them."}, "values": {"host_band_gap_eV": 6.09, "stable_charges": [2, 0], "further_charges_may_be_stable": true, "transition_levels": [{"charges": "+2/0", "above_valence_band_eV": 5.01, "below_conduction_band_eV": 1.08}]}}, "DD-RSH-CAM": {"method": {"name": "DD-RSH-CAM supercell at one k-point, with the atoms relaxed from where r²SCAN left them after a search in PBEsol, and corrected for its size, with r²SCAN's changes of energy in a larger supercell of 192 atoms", "program": "Our DFT code, after the semilocal runs in VASP 6.6.1, with our own scripts for the search, the relaxations and the size correction", "known_error": "As it's run here, against 9 measured levels of interstitials (all in Si or Ge), this method was 0.23 eV off on average, or 20% of the gap (54% at worst), and mostly too high, where guessing mid-gap is 26% off. Any that it didn't find in the gap (2) count as at its edge. That missed our pass mark, since it lacked over a fifth of the levels. It gave no value for 1 more. The tests of the method as it's run here weren't blind: the calculation, and our rules for which values count, were refined after results on those cases had been seen, though nothing was fitted to them."}, "values": {"host_band_gap_eV": 7.12, "stable_charges": [2, 0], "further_charges_may_be_stable": true, "transition_levels": [{"charges": "+2/0", "above_valence_band_eV": 5.72, "below_conduction_band_eV": 1.4}]}}}, "formation_energy_from_the_elements_in_mid_gap": {"about": "The guest comes from its element at 0 K, and any atom that it replaces returns to its own, so no compound limits their chemical potentials. The Fermi level is in the middle of HSE06's gap, and each method has its own lowest charge there. The elements have r²SCAN's structures and magnetic orders in each method, but for weak moments and moves worth under 0.05 eV, and any change that r²SCAN found in a larger supercell is added in each. Unless it's noted otherwise, the r²SCAN and rev-vdW-DF2 values are VASP's, shifted by our DFT code's difference from it on single points in r²SCAN. The HSE06 value comes from the same code and supercells as its levels, with no dispersion forces. The rev-vdW-DF2 value comes from single points in VASP on r²SCAN's structures and spins, at each charge within 0.5 eV of the lowest in r²SCAN. HSE06's and rev-vdW-DF2's formation energies haven't been checked against measurements. The shift of VASP's values is 0.22 eV upwards.", "r²SCAN": {"program": "VASP, shifted towards our DFT code", "charge": 2, "energy_eV": 1.05}, "HSE06": {"program": "our DFT code", "charge": 2, "energy_eV": 1.06, "by_charge_with_fermi_level_at_valence_band_top_eV": {"+2": -5.03, "0": 4.99}}, "rev-vdW-DF2": {"program": "VASP, shifted towards our DFT code", "charge": 2, "energy_eV": 1.42}, "agreement": {"on_the_sign": "they agree", "spread_eV": 0.37, "spread_as_percent_of_the_mean_size": 31}}, "explaining_quantities": {"about": "These are for the first supercell, and the charges that came out stable, except those whose energy is only an estimate. Each functional relaxes from the last one's structure, and stops once it's predicted to gain under 8 meV more (16 in r²SCAN, after its first step), so distances may be a few hundredths of an Å off its own minimum, or still the last one's. One k-point can split bonds that should be equal, by as much as 6% for a soft centre in a narrow gap, and so a splitting of that size doesn't show a real distortion. A guest's move off its site may be false too. Orbitals are Kohn–Sham ones at the supercell's one k-point, which misses the band edges, and count from that functional's own valence-band top with no correction for the cell's charge, so they aren't transition levels. The nearest atoms needn't all be bonded.", "host_band_edges_on_r²SCAN's_structure_with_the_mean_potentials_aligned": {"r²SCAN": {"valence_band_top_eV": 0.0, "conduction_band_bottom_eV": 4.9}, "HSE06": {"valence_band_top_eV": -0.73, "conduction_band_bottom_eV": 5.36}}, "host_static_permittivity_in_r²SCAN_principal_values": [19.2, 22.0, 23.7], "r²SCAN": {"moments_and_shares": "within VASP's atomic spheres", "by_charge": {"+2": {"nearest_atoms_Å": {"O": [1.89, 1.97, 1.99, 2.02, 2.05, 2.07]}, "largest_move_of_a_host_atom_Å": 0.58, "the_cell's_moment_μB": 0, "highest_filled_orbital": {"eV": -0.1, "percent_on_the_guest": 0}, "lowest_empty_orbital": {"eV": 4.92, "percent_on_the_guest": 0}}, "+1": {"nearest_atoms_Å": {"O": [1.91, 1.93, 1.98, 2.02, 2.06, 2.14]}, "largest_move_of_a_host_atom_Å": 0.59, "percent_of_the_trapped_carrier_on_the_guest": 0}, "0": {"nearest_atoms_Å": {"O": [1.91, 1.92, 1.98, 1.98, 2.09, 2.17]}, "largest_move_of_a_host_atom_Å": 0.67, "the_cell's_moment_μB": 0, "highest_filled_orbital": {"eV": 3.45, "percent_on_the_guest": 0}, "lowest_empty_orbital": {"eV": 4.9, "percent_on_the_guest": 0}}, "-2": {"is_settled": false, "nearest_atoms_Å": {"O": [1.93, 1.94, 1.97, 1.97, 2.09]}, "largest_move_of_a_host_atom_Å": 0.61, "the_cell's_moment_μB": 0, "highest_filled_orbital": {"eV": 3.59, "percent_on_the_guest": 5}, "lowest_empty_orbital": {"eV": 4.88, "percent_on_the_guest": 0}}}}, "HSE06": {"moments_and_shares": "Hirshfeld's and Voronoi's, in our DFT code", "by_charge": {"+2": {"nearest_atoms_Å": {"O": [1.88, 1.96, 1.98, 2.02, 2.05, 2.07]}, "largest_move_of_a_host_atom_Å": 0.58, "the_cell's_moment_μB": 0, "highest_filled_orbital": {"eV": -0.09, "percent_on_the_guest": 0}, "lowest_empty_orbital": {"eV": 6.1, "percent_on_the_guest": 1}}, "0": {"nearest_atoms_Å": {"O": [1.91, 1.91, 1.98, 1.98, 2.09, 2.18]}, "largest_move_of_a_host_atom_Å": 0.65, "the_cell's_moment_μB": 0, "highest_filled_orbital": {"eV": 3.97, "percent_on_the_guest": 0}, "lowest_empty_orbital": {"eV": 6.07, "percent_on_the_guest": 0}}, "-2": {"is_settled": false, "nearest_atoms_Å": {"O": [1.93, 1.94, 1.97, 1.97, 2.1]}, "largest_move_of_a_host_atom_Å": 0.61, "the_cell's_moment_μB": 0, "highest_filled_orbital": {"eV": 4.07, "percent_on_the_guest": 15}, "lowest_empty_orbital": {"eV": 6.04, "percent_on_the_guest": 0}}}}, "DD-RSH-CAM": {"moments_and_shares": "Hirshfeld's and Voronoi's, in our DFT code", "by_charge": {"+2": {"nearest_atoms_Å": {"O": [1.87, 1.96, 1.98, 2.01, 2.03, 2.06]}, "largest_move_of_a_host_atom_Å": 0.59, "the_cell's_moment_μB": 0, "highest_filled_orbital": {"eV": -0.11, "percent_on_the_guest": 0}, "lowest_empty_orbital": {"eV": 7.14, "percent_on_the_guest": 1}}, "0": {"nearest_atoms_Å": {"O": [1.91, 1.91, 1.97, 1.97, 2.07, 2.16]}, "largest_move_of_a_host_atom_Å": 0.65, "the_cell's_moment_μB": 0, "highest_filled_orbital": {"eV": 4.37, "percent_on_the_guest": 0}, "lowest_empty_orbital": {"eV": 7.1, "percent_on_the_guest": 0}}, "-2": {"is_settled": false, "nearest_atoms_Å": {"O": [1.93, 1.93, 1.97, 1.97, 2.09]}, "largest_move_of_a_host_atom_Å": 0.6, "the_cell's_moment_μB": 0, "highest_filled_orbital": {"eV": 4.48, "percent_on_the_guest": 15}, "lowest_empty_orbital": {"eV": 7.06, "percent_on_the_guest": 0}}}}}, "structure": {"host": {"relaxed_in": "r²SCAN", "relaxed_by": "our DFT code", "cell": {"a": 5.246, "b": 5.03, "c": 5.059}, "sites": [["Hf", "4a", 0.0325, 0.2329, 0], ["O", "4a", 0.1329, 0.4299, 0.3604], ["O", "4a", 0.2322, 0.9611, 0.75]], "starting_structure": "a calculated one from the Materials Project"}, "defect_in_r²SCAN": {"supercell_vectors_Å": [[10.492, 0.0, 0.0], [5.246, -10.06, 0.0], [5.246, 0.0, -10.118]], "the_16_nearest_atoms_from_the_guest_by_charge_Å": {"+2": [["O", -1.31, 0.9, -1.02], ["O", 1.16, -1.28, 0.95], ["O", 0.52, -1.23, -1.47], ["O", 0.09, 1.38, 1.48], ["O", -1.38, -1.21, 0.91], ["O", 1.32, 1.35, -0.83], ["Hf", 2.6, -0.22, -0.17], ["Hf", -0.45, 2.66, -0.24], ["Hf", -0.81, -0.08, 2.61], ["Hf", -0.39, -2.71, -0.18], ["Hf", -0.81, -0.25, -2.82], ["O", -2.04, -1.55, -1.48], ["Hf", -3.04, -0.2, -0.16], ["O", -2.51, 0.83, 1.68], ["O", 2.85, 0.83, 1.62], ["O", 0.13, 1.44, -3.46]], "+1": [["O", -1.41, 0.89, -0.93], ["O", 1.05, -1.28, 1.0], ["O", 0.31, -1.3, -1.46], ["O", 1.24, 1.39, -0.77], ["O", -0.01, 1.38, 1.53], ["O", -1.49, -1.21, 0.96], ["Hf", 2.65, -0.18, 0.04], ["Hf", -0.55, 2.65, -0.17], ["Hf", -0.5, -2.71, -0.09], ["Hf", -0.9, -0.08, 2.64], ["Hf", -0.94, -0.25, -2.76], ["O", -2.21, -1.52, -1.42], ["Hf", -3.15, -0.19, -0.1], ["O", -2.64, 0.82, 1.76], ["O", 2.69, 0.81, 1.84], ["O", 0.01, 1.45, -3.36]], "0": [["O", 1.03, -1.27, 0.99], ["O", -1.44, 0.89, -0.9], ["O", 0.26, -1.31, -1.46], ["O", 1.2, 1.41, -0.71], ["O", -0.07, 1.39, 1.56], ["O", -1.53, -1.21, 0.96], ["Hf", 2.7, -0.1, 0.04], ["Hf", -0.6, 2.65, -0.14], ["Hf", -0.51, -2.7, -0.06], ["Hf", -0.93, -0.1, 2.62], ["Hf", -0.98, -0.24, -2.75], ["O", -2.27, -1.51, -1.42], ["Hf", -3.19, -0.21, -0.09], ["O", 2.57, 0.79, 1.93], ["O", -2.71, 0.81, 1.78], ["O", -0.02, 1.47, -3.3]], "-2, not settled": [["O", 1.42, 0.89, -0.97], ["O", -1.24, 1.35, -0.63], ["O", -0.77, -1.37, 1.19], ["O", -0.34, -1.35, -1.4], ["O", 0.06, 1.29, 1.65], ["Hf", 0.62, 2.57, -0.04], ["Hf", -2.64, -0.2, 0.12], ["Hf", 0.98, -0.47, 2.47], ["Hf", 0.62, -2.65, 0.03], ["Hf", 0.95, -0.35, -2.72], ["Hf", 2.99, -0.39, 0.1], ["O", 2.17, -1.69, -1.32], ["O", 2.08, -2.04, 1.37], ["O", -2.54, 0.59, 2.05], ["O", 2.7, 0.6, 1.89], ["O", -0.03, 1.32, -3.26]]}}}, "notes": {"on all the methods": ["Charges from +2 to −2 were calculated, in a supercell of 96 atoms whose images lie 10.5 Å apart. There, at one mean-value k-point, away from Γ, VASP relaxed 99 defect structures with PBEsol, and then, with r²SCAN, the best at each charge that the defect held. A relaxation stops, often at its first step in the second functional, once it is predicted to gain under 4 meV more in the first or 8 meV in the second (16 after its first step), and that gain is counted. One that runs out of steps may have up to 50 meV left. The size correction (after Kumagai and Oba) uses a static permittivity of 19 to 24 by axis. Of the structures in PBEsol, 60 began from random places, at charges of +2, +1, 0, −1 and −2. Where PBEsol left other forms near the best there, the lowest few were relaxed in r²SCAN too. That stage, with its finds carried to nearby charges, lowered the first supercell's own state by 0.39 eV at +1, 0.28 eV at 0, 0.09 eV at −1 and 0.11 eV at −2. Since the first supercell's size can decide between close structures, two more of them, at a charge of −2, were relaxed in r²SCAN in a larger one too. So were two that came of relaxing a winner's structure at a nearby charge in the first supercell, at charges of 0 and −1. For the charge −1 such a structure lies 0.20 eV (3% of HSE06's gap) below the earlier choice there, and 0.05 eV above it in the first supercell. It began from a structure that had won at −2, and takes the earlier one's place in both cells. For the charge −2 such a structure lies 0.14 eV (2% of HSE06's gap) below the earlier choice there, and 0.08 eV above it in the first supercell. It takes that one's place in both cells. A structure that was replaced didn't go on to the hybrids, in which it could be the lower.", "At a charge of −2 the defect has more electrons than its kind usually holds. The extra electrons may be trapped on the host's atoms beside it, and no run shows whether they would be lower if trapped far away.", "Only its likeliest places and some random ones were calculated, so a lower one may have been missed.", "A guest that takes a host atom's site, and leaves that atom between the others, can count as this defect too, but the search often misses such forms. The values aren't compared with those of the two as separate defects, which may cost less.", "Only the nearest neighbours are listed, so longer bonds may be left out.", "Every value leaves out spin–orbit coupling, which in r²SCAN narrows the host's gap by 0.05 eV (1%).", "The host was relaxed with its symmetry kept. On a coarser k-mesh that both codes took, VASP's gap with the supercell's PAW files differs from our DFT code's in HSE06 by −0.092 eV (−1.5%), and in DD-RSH-CAM by −0.169 eV (−2.4%). The conduction-band bottom is set by our DFT code's gap, so depths below it from VASP's cells would change by as much against VASP's own.", "DD-RSH-CAM's share of exact exchange comes from the electronic permittivity in r²SCAN, and wasn't made self-consistent. Fitted to the screening in the random-phase approximation on r²SCAN's bands, its inverse range is 1.53 Å⁻¹.", "The search can still miss a lower structure. In 91 settled defects of a random sample, twelve further random starting structures at each charge that they held lowered the least energy at some Fermi level by over 0.1 eV in 11, in r²SCAN's first supercell. The median of those falls was 0.4 eV (17% of the gap), and the largest 1.9 eV. Counting unstable charges too, 27 of 424 states fell by over 0.1 eV. This record's values include no such further random structures.", "At a charge of +1, 0, −1 and −2, the stage with random starts replaced the search's earlier state, for a gain of under 0.5 eV. That earlier state may not have gone on to any larger supercell or hybrid, where it could be the lower. ", "To scale any error here, 0.1 eV is 1.6% of this crystal's gap in HSE06. The tests and other runs of ours that the methods' notes cite mostly used earlier builds of the programs."], "on r²SCAN": ["Aligned by the mean electrostatic potential, HSE06's valence-band top lies 0.73 eV below r²SCAN's, and its conduction-band bottom 0.46 eV above r²SCAN's, whose gap is 4.90 eV with the supercell's settings. Unless it is said below, a deep level stays put while those edges move, so its depth changes by that edge's shift.", "With r²SCAN, VASP also relaxed the states that are stable or nearly so in a larger supercell, of 192 atoms whose images lie 14.3 Å apart, and corrected them likewise. That changed their energies by +0.12 eV at +2, +0.01 eV at +1, +0.02 eV at +1 with the electron trapped, −0.03 eV at 0, −0.05 eV at −1 and −0.02 eV at −2. The results include those changes, while the structures and the relaxation that follows a capture are the first cell's. Any other charge takes the change of the nearest one that was repeated without a trapped carrier, or of that one's earlier structure where the larger cell chose another. Counting from the valence-band top, and with the structures that the larger cell chose, the first cell alone gave (+2/+1) at 4.96 eV; (+1/0) at 5.01 eV; (0/−2) at 5.26 eV. Not all of that is settled. A still larger cell might move the formation energy by up to as much again, either way.", "At the level (+2/+1) the electron is localised on a pair of Hf that were 3.26 Å apart. Its energy is taken from the orbital that it fills, in the distorted cell with that orbital empty, since r²SCAN would spread it out, and moves with the conduction-band bottom from r²SCAN to HSE06.", "At a charge of +2, it has 6 O at 1.89 to 2.07 Å. At a charge of 0, it has 6 O at 1.91 to 2.17 Å. At a charge of −2, it has 5 O at 1.93 to 2.09 Å. At a charge of +1 the defect has the localised electron. It is shared by two Hf, which close from 3.26 to 3.01 Å and hold 46% and 23% of its orbital.", "From its element at 0 K, whatever else that would form, it costs 0.31 eV less.", "At a charge of +1 the defect can capture a hole from the valence-band top, which frees 4.86 eV. The atoms then move, by 3.9 amu^½ Å in mass-weighted distance, and give 1.29 eV to phonons, so the emission peaks at 3.57 eV. Of that relaxation, 0.31 eV is the correction for the cell's size, mostly for the ions' polarisation beyond it. The motion and its forces are only those within the cell. By the forces that set off that motion, the phonons' mean energy is 56 meV, and so the Huang–Rhys factor is 23. That makes the band 0.63 eV wide at half its height in the cold, and 0.71 eV at 300 K. The two states' parabolas cross 2.5 eV up, which is the classical barrier to capture without light. Any error in HSE06's gap passes into these energies. Stiff modes rule the phonons' mean energy, so the Huang–Rhys factor is a lower bound. The hole is taken from its band's edge, though by this method it first traps itself in this crystal, by 0.57 eV, which would lower the zero-phonon line by as much. In our tests of an earlier version of this method in GaN, emission peaks were 0.15 to 0.9 eV too low, or 4 to 26% of its gap.", "A charge more negative than 0 would be unusual for this defect, and isn't counted. By this method an electron also traps itself in the perfect crystal, by 0.36 eV, so no more than the rest of its depth binds it to the defect. Whether a charge more negative than 0 is stable isn't known, since that turns on an energy that this method can't give.", "These numbers aren't settled, and are only for information. With the Fermi level at the valence-band top, the formation energy came out at 10.48 eV at a charge of −1 and 15.63 eV at −2. Counted from the valence-band top, the runs put the level (0/−2) at 5.27 eV.", "O₂ is taken as no richer than at 1000 K and 1 bar, and all else is at 0 K. With the Fermi level less than 2.36 eV above the valence-band top its energy is below zero, so it would form until it had pushed the Fermi level back.", "The charge +1 is stable by only 0.05 eV, which is within this method's error, so it may not be stable at all. HSE06 often makes so wide a gap too narrow, by a few tenths of an eV or, in the widest, by over 2 eV, so levels may lie further from one edge or both than is given, and one just inside the true gap may be missed. The edges' error also passes into the formation energies of charged states, and of those with a shallow or localised carrier.", "The chemical potentials rest on energies at 0 K in r²SCAN, by our DFT code, of the elements, the host and any competing phases, each relaxed within its symmetry and searched for lower magnetic states in small cells. Those phases were picked from lists of known and predicted crystals by earlier calculations and learned potentials' estimates, so one may have been missed. Unmeasured cells that seem to be only the host with a little of the guest weren't counted.", "The potentials depend on a compound of which our lists have no measured structure. If it isn't really so stable, the defect would usually cost less.", "Between the charges +2 and 0 this Mg's Bader charge changes by only 0.01 e, so the carriers that make that difference probably lie mostly on the host's atoms.", "Between the charges 0 and −2 this Mg's Bader charge changes by only 0.05 e, so the carriers that make that difference probably lie mostly on the host's atoms."], "on HSE06": ["Our DFT code then relaxed the perfect cell and seven of the defect's structures in HSE06, on the same lattice. The perfect cell's atoms moved by up to 0.01 Å, which gained 0.01 eV, and the defect's structures were given the same moves beforehand. The valence-band top and the gap of 6.09 eV are HSE06's by our DFT code for the crystal's own cell, whose atoms were relaxed likewise, but on a k-mesh and with its symmetry kept. That widened the gap by 0.01 eV.", "The study in r²SCAN has these doubts. A charge more negative than 0 would be unusual for this defect, and isn't counted. By this method an electron also traps itself in the perfect crystal, by 0.36 eV, so no more than the rest of its depth binds it to the defect. Whether a charge more negative than 0 is stable isn't known, since that turns on an energy that this method can't give. The hybrid started only from its structures, so a level beside a charge of −2 isn't settled here either.", "At each structure's end our DFT code searched for a lower electronic state, with the net spin free. The atoms were held in that search, so it can miss a state that is lower only once they have moved. For the states that count it found none more than 0.03 eV lower.", "With r²SCAN, VASP also relaxed the states that are stable or nearly so in a larger supercell, of 192 atoms whose images lie 14.3 Å apart, and corrected them likewise. That changed their energies by +0.12 eV at +2, +0.02 eV at +1, −0.03 eV at 0, −0.05 eV at −1 and −0.02 eV at −2. HSE06 wasn't run in that cell, and its energies at those charges are given the same changes. Any other charge takes the change of the nearest one that was repeated without a trapped carrier, or of that one's earlier structure where the larger cell chose another. Where its own electron is spread and not trapped, that state takes the change of the one without it.", "As the Fermi level rises through the gap, the defect's charge seems to go from +2 to 0, then −2. (+2/0) lies 5.01 eV above the valence-band top and 1.08 eV below the conduction-band bottom. It takes more than one electron at once, but there the charge +1 lies 0.07 eV higher, so near that a negative U isn't shown. (0/−2) isn't settled, and came out 5.34 eV above the valence-band top and 0.75 eV below the conduction-band bottom. It takes more than one electron at once (negative U), and there the charge −1 lies 0.11 eV higher.", "Counting from the valence-band top, the study from r²SCAN's energies, in HSE06's gap of 6.08 eV on r²SCAN's structure, has (+2/+1) at 4.86 eV; (+1/0) at 4.96 eV; (0/−2) at 5.27 eV. That study's energy at a charge of +1 isn't plain r²SCAN's, whose self-interaction tends to spread a carrier. The trapped electron's energy is taken from its orbital, as calculated in the same structure without that carrier. Not all of that study's levels are settled.", "At a charge of +2, it has 6 O at 1.88 to 2.07 Å. At a charge of 0, it has 6 O at 1.91 to 2.18 Å. At a charge of −2, it has 5 O at 1.93 to 2.10 Å.", "The defect's own relaxation in HSE06 gained 0.01 eV at +2, 0.01 eV at +1, 0.03 eV at 0, 0.03 eV at −1 and 0.03 eV at −2. With self-interaction taken out, the study in r²SCAN traps an electron 1.22 eV from the conduction-band bottom, at a charge of +1. Methods can differ by half an eV or more on such a carrier, even on one structure.", "The following capture's numbers are only for information, and aren't settled, since one of its two states isn't counted as stable. At a charge of 0 the defect can capture a hole from the valence-band top, which frees 4.94 eV. The atoms then move, by 4.7 amu^½ Å in mass-weighted distance, and give 1.20 eV to phonons, so the emission peaks at 3.74 eV. Of that relaxation, 0.28 eV is the correction for the cell's size, mostly for the ions' polarisation beyond it. The motion and its forces are only those within the cell. By the forces that set off that motion, the phonons' mean energy is 51 meV, and so the Huang–Rhys factor is 23. That makes the band 0.59 eV wide at half its height in the cold, and 0.67 eV at 300 K. The two states' parabolas cross 2.9 eV up, which is the classical barrier to capture without light. Any error in HSE06's gap passes into these energies. This capture is at the level (+1/0), 4.94 eV above the valence-band top and 1.15 eV below the conduction-band bottom. That isn't among the levels above, since the state at a charge of +1 misses being stable by 0.07 eV where it comes nearest. In that state, with one unpaired electron and 63% of the atoms' spin on two Hf, it has 6 O at 1.90 to 2.15 Å.", "HSE06 often makes so wide a gap too narrow, by a few tenths of an eV or, in the widest, by over 2 eV, so levels may lie further from one edge or both than is given, and one just inside the true gap may be missed."], "on DD-RSH-CAM": ["Our DFT code then relaxed the perfect cell and seven of the defect's structures in DD-RSH-CAM, on the same lattice. The perfect cell's atoms moved by up to 0.01 Å, which gained 0.03 eV, and the defect's structures were given the same moves beforehand. The valence-band top and the gap of 7.12 eV are DD-RSH-CAM's by our DFT code for the crystal's own cell, whose atoms were relaxed likewise, but on a k-mesh and with its symmetry kept. That widened the gap by 0.03 eV. DD-RSH-CAM's share of exact exchange falls from 100% at short range to 21% at long range, which is the inverse of the crystal's electronic permittivity, and is half way between at 0.3 Å. Where a band edge is made of d levels whose shell isn't full, DD-RSH-CAM's gap can be far too wide: by 1 to 3 eV in the monoxides from MnO to NiO (Liu et al., 2020, J. Phys.: Condens. Matter 32, 015502). In our tests it is 0.7 eV too wide in TiO₂, whose shell is empty, and in LiCoO₂, whose cobalt has no moment, it is 6.5 eV where HSE06 gives 4.2.", "The study in r²SCAN has these doubts. A charge more negative than 0 would be unusual for this defect, and isn't counted. By this method an electron also traps itself in the perfect crystal, by 0.36 eV, so no more than the rest of its depth binds it to the defect. Whether a charge more negative than 0 is stable isn't known, since that turns on an energy that this method can't give. The hybrid started only from its structures, so a level beside a charge of −2 isn't settled here either.", "At each structure's end our DFT code searched for a lower electronic state, with the net spin free. The atoms were held in that search, so it can miss a state that is lower only once they have moved. For the states that count it found none more than 0.03 eV lower.", "With r²SCAN, VASP also relaxed the states that are stable or nearly so in a larger supercell, of 192 atoms whose images lie 14.3 Å apart, and corrected them likewise. That changed their energies by +0.12 eV at +2, +0.02 eV at +1, −0.03 eV at 0, −0.05 eV at −1 and −0.02 eV at −2. DD-RSH-CAM wasn't run in that cell, and its energies at those charges are given the same changes. Any other charge takes the change of the nearest one that was repeated without a trapped carrier, or of that one's earlier structure where the larger cell chose another. Where its own electron is spread and not trapped, that state takes the change of the one without it.", "As the Fermi level rises through the gap, the defect's charge seems to go from +2 to 0, then −2. (+2/0) lies 5.72 eV above the valence-band top and 1.40 eV below the conduction-band bottom. It takes more than one electron at once, but there the charge +1 lies 0.07 eV higher, so near that a negative U isn't shown. (0/−2) isn't settled, and came out 6.09 eV above the valence-band top and 1.03 eV below the conduction-band bottom. It takes more than one electron at once (negative U), and there the charge −1 lies 0.15 eV higher.", "Counting from the valence-band top, the study from r²SCAN's energies, in HSE06's gap of 6.1 eV, has (+2/+1) at 4.86 eV; (+1/0) at 4.96 eV; (0/−2) at 5.27 eV. That puts (+2/+1) 1.22 eV, (+1/0) 1.13 eV and (0/−2) 0.81 eV below HSE06's conduction-band bottom. That study's energy at a charge of +1 isn't plain r²SCAN's, whose self-interaction tends to spread a carrier. The trapped electron's energy is taken from its orbital, as calculated in the same structure without that carrier. Not all of that study's levels are settled.", "At a charge of +2, it has 6 O at 1.87 to 2.06 Å. At a charge of 0, it has 6 O at 1.91 to 2.16 Å. At a charge of −2, it has 5 O at 1.93 to 2.09 Å.", "The defect's own relaxation in DD-RSH-CAM gained 0.02 eV at +2, 0.02 eV at +1, 0.03 eV at 0, 0.03 eV at −1 and 0.02 eV at −2. With self-interaction taken out, the study in r²SCAN traps an electron 1.22 eV from the conduction-band bottom, at a charge of +1. Methods can differ by half an eV or more on such a carrier, even on one structure.", "The following capture's numbers are only for information, and aren't settled, since one of its two states isn't counted as stable. At a charge of 0 the defect can capture a hole from the valence-band top, which frees 5.65 eV. The atoms then move, by 4.6 amu^½ Å in mass-weighted distance, and give 1.23 eV to phonons, so the emission peaks at 4.42 eV. Of that relaxation, 0.29 eV is the correction for the cell's size, mostly for the ions' polarisation beyond it. The motion and its forces are only those within the cell. By the forces that set off that motion, the phonons' mean energy is 54 meV, and so the Huang–Rhys factor is 23. That makes the band 0.60 eV wide at half its height in the cold, and 0.69 eV at 300 K. The two states' parabolas cross 4.0 eV up, which is the classical barrier to capture without light. Any error in DD-RSH-CAM's gap passes into these energies. This capture is at the level (+1/0), 5.65 eV above the valence-band top and 1.47 eV below the conduction-band bottom. That isn't among the levels above, since the state at a charge of +1 misses being stable by 0.07 eV where it comes nearest. In that state, with one unpaired electron and 63% of the atoms' spin on two Hf, it has 6 O at 1.89 to 2.13 Å."]}, "run_times": ["HSE06 single point, with a search for lower states, in our DFT code, 2 runs (96 to 97 atoms): 19 s each on one H200.", "HSE06 relaxation, with a search for lower states, in our DFT code, 6 runs (96 to 97 atoms): 15 to 51 s each on one H200.", "HSE06 band edges of the host in our DFT code (12 atoms): 23 s on 16 vCPUs (AMD EPYC).", "HSE06 relaxation of the host's own cell in our DFT code (12 atoms): 108 s on 8 vCPUs (Intel Xeon).", "HSE06 band edges of the host in our DFT code (12 atoms): 85 s on 8 vCPUs (Intel Xeon).", "HSE06 relaxation, with a search for lower states, in our DFT code, 3 runs (97 atoms): 1,296 to 3,422 s each on 8 vCPUs (AMD EPYC, Intel Xeon).", "DD-RSH-CAM single point, with a search for lower states, in our DFT code, 2 runs (96 to 97 atoms): 30 to 38 s each on one H200.", "DD-RSH-CAM relaxation, with a search for lower states, in our DFT code, 6 runs (96 to 97 atoms): 28 to 70 s each on one H200.", "DD-RSH-CAM band edges of the host in our DFT code (12 atoms): 36 s on 16 vCPUs (AMD EPYC).", "DD-RSH-CAM relaxation of the host's own cell in our DFT code (12 atoms): 129 s on 8 vCPUs (AMD EPYC).", "DD-RSH-CAM band edges of the host in our DFT code (12 atoms): 186 s on 8 vCPUs (Intel Xeon).", "DD-RSH-CAM relaxation, with a search for lower states, in our DFT code, 3 runs (97 atoms): 2,392 to 5,609 s each on 8 vCPUs (AMD EPYC, Intel Xeon).", "HSE06 single point of a reference in our DFT code (2 atoms): 24 s on 8 vCPUs (AMD EPYC).", "r²SCAN single point, with a search for lower states, in our DFT code, 5 runs (96 to 97 atoms): 74 to 309 s each on 8 vCPUs (AMD EPYC, Intel Xeon).", "r²SCAN single point of a reference in our DFT code (2 atoms): 4 s on 8 vCPUs (AMD EPYC)."]}